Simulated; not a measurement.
{"formula": "Cr3O8", "space_group": "C2/m", "property": "infrared spectrum", "method": {"name": "r²SCAN+U+rVV10 (U = 1 eV on Cr), from the harmonic vibrations at Γ and the Born charges, with those charges from Berry phases, and with the electronic permittivity in HSE06", "program": "dft", "known_error": "In our tests of r²SCAN on 200 measured infrared and Raman lines of 41 crystals, half of the frequencies were within 1.6% and nine in ten within 7%, soft ones worst, but no intensity was compared with a measurement; none of those tests was on a magnet."}, "notes": ["In our tests HSE06's electronic permittivity was 5% below the measured one in MnO, and 7 to 25% below PBEsol+U's in four oxides.", "By symmetry, the optical modes are 9Ag + 6Bg, seen in Raman spectra alone; and 6Au + 9Bu, seen in infrared spectra alone.", "Only a few kinds of bond are examined in naming a mode's motion, so it may also stretch others.", "The magnetic order has less symmetry than the atoms, and the modes are averaged over its domains, so any splitting that it causes is left out.", "The lines are at their harmonic, transverse frequencies. Stability away from Γ wasn't calculated. Intensities are areas, averaged over directions and for a mole of the formula as it's written. A relative one has the largest as 100, and is null where symmetry forbids the line. Brackets give the direction of the field that is absorbed. Only the main shares of the kinetic energy are given.", "The remaining notes are on the crystal's structure and ground state.", "r²SCAN+U+rVV10 can choose the wrong magnetic order, or give one to a crystal that really has none."], "caution": "The crystal's structure or ground state is in some doubt; see the notes after the results.", "values": {"infrared_active_lines": 15, "strongest_line_cm-1": 706, "its_intensity_km_per_mol": 5354, "total_intensity_km_per_mol": 20122, "highest_polar_longitudinal_frequency_cm-1": 1092, "lines": [{"frequency_cm-1": 84, "symmetry": "Bg", "relative_intensity": null, "raman_active": true, "kinetic_energy": "O 84%, Cr 16%"}, {"frequency_cm-1": 116, "symmetry": "Ag", "relative_intensity": null, "raman_active": true, "kinetic_energy": "O 72%, Cr 28%"}, {"frequency_cm-1": 143, "symmetry": "Bg", "relative_intensity": null, "raman_active": true, "kinetic_energy": "O 83%, Cr 17%"}, {"frequency_cm-1": 160, "symmetry": "Bu (⊥ b)", "relative_intensity": 0, "raman_active": false, "kinetic_energy": "O 88%"}, {"frequency_cm-1": 181, "symmetry": "Ag", "relative_intensity": null, "raman_active": true, "kinetic_energy": "O 59%, Cr 41%"}, {"frequency_cm-1": 197, "symmetry": "Au (∥ b)", "relative_intensity": 13, "raman_active": false, "kinetic_energy": "O 95%"}, {"frequency_cm-1": 211, "symmetry": "Au (∥ b)", "relative_intensity": 25, "raman_active": false, "kinetic_energy": "O 62%, Cr 38%"}, {"frequency_cm-1": 231, "symmetry": "Au (∥ b)", "relative_intensity": 37, "raman_active": false, "kinetic_energy": "O 74%, Cr 26%"}, {"frequency_cm-1": 258, "symmetry": "Bg", "relative_intensity": null, "raman_active": true, "kinetic_energy": "O 91%"}, {"frequency_cm-1": 271, "symmetry": "Bu (⊥ b)", "relative_intensity": 15, "raman_active": false, "kinetic_energy": "Cr 78%, O 22%"}, {"frequency_cm-1": 288, "symmetry": "Ag", "relative_intensity": null, "raman_active": true, "kinetic_energy": "O 63%, Cr 37%"}, {"frequency_cm-1": 338, "symmetry": "Bu (⊥ b)", "relative_intensity": 6, "raman_active": false, "kinetic_energy": "O 92%"}, {"frequency_cm-1": 366, "symmetry": "Bu (⊥ b)", "relative_intensity": 5, "raman_active": false, "kinetic_energy": "Cr 65%, O 35%"}, {"frequency_cm-1": 369, "symmetry": "Au (∥ b)", "relative_intensity": 7, "raman_active": false, "kinetic_energy": "O 81%, Cr 19%"}, {"frequency_cm-1": 392, "symmetry": "Ag", "relative_intensity": null, "raman_active": true, "kinetic_energy": "O 98%"}, {"frequency_cm-1": 397, "symmetry": "Ag", "relative_intensity": null, "raman_active": true, "kinetic_energy": "O 80%, Cr 20%"}, {"frequency_cm-1": 399, "symmetry": "Bg", "relative_intensity": null, "raman_active": true, "kinetic_energy": "O 96%"}, {"frequency_cm-1": 410, "symmetry": "Bu (⊥ b)", "relative_intensity": 8, "raman_active": false, "kinetic_energy": "O 70%, Cr 30%"}, {"frequency_cm-1": 416, "symmetry": "Bg", "relative_intensity": null, "raman_active": true, "kinetic_energy": "O 88%"}, {"frequency_cm-1": 461, "symmetry": "Au (∥ b)", "relative_intensity": 39, "raman_active": false, "kinetic_energy": "O 93%", "motion": "stretches Cr–O"}, {"frequency_cm-1": 468, "symmetry": "Ag", "relative_intensity": null, "raman_active": true, "kinetic_energy": "O 87%"}, {"frequency_cm-1": 472, "symmetry": "Bu (⊥ b)", "relative_intensity": 13, "raman_active": false, "kinetic_energy": "O 69%, Cr 31%", "motion": "stretches Cr–O"}, {"frequency_cm-1": 657, "symmetry": "Bg", "relative_intensity": null, "raman_active": true, "kinetic_energy": "O 59%, Cr 41%", "motion": "stretches Cr–O"}, {"frequency_cm-1": 706, "symmetry": "Au (∥ b)", "relative_intensity": 100, "raman_active": false, "kinetic_energy": "O 51%, Cr 49%", "motion": "stretches Cr–O"}, {"frequency_cm-1": 792, "symmetry": "Bu (⊥ b)", "relative_intensity": 59, "raman_active": false, "kinetic_energy": "O 75%, Cr 25%", "motion": "stretches Cr–O"}, {"frequency_cm-1": 869, "symmetry": "Ag", "relative_intensity": null, "raman_active": true, "kinetic_energy": "O 78%, Cr 22%", "motion": "stretches Cr–O"}, {"frequency_cm-1": 904, "symmetry": "Bu (⊥ b)", "relative_intensity": 34, "raman_active": false, "kinetic_energy": "O 83%, Cr 17%", "motion": "stretches Cr–O"}, {"frequency_cm-1": 953, "symmetry": "Ag", "relative_intensity": null, "raman_active": true, "kinetic_energy": "O 91%", "motion": "stretches Cr–O"}, {"frequency_cm-1": 1051, "symmetry": "Bu (⊥ b)", "relative_intensity": 14, "raman_active": false, "kinetic_energy": "O 77%, Cr 23%", "motion": "stretches Cr–O"}, {"frequency_cm-1": 1066, "symmetry": "Ag", "relative_intensity": null, "raman_active": true, "kinetic_energy": "O 72%, Cr 28%", "motion": "stretches Cr–O"}]}, "structure": {"cell": {"a": 8.709, "b": 5.363, "c": 5.848, "beta": 89.1}, "sites": [["Cr", "2a", 0, 0, 0], ["Cr", "4i", 0.3539, 0, 0.259], ["O", "4i", 0.2157, 0, 0.0717], ["O", "4i", 0.2902, 0, 0.5103], ["O", "8j", 0.035, 0.2451, 0.7798]], "relaxed_in": "r²SCAN+U+rVV10 (U = 1 eV on Cr)", "starting_structure": "a calculated one from the Materials Project"}, "ground_state": {"method": "r²SCAN+U+rVV10", "program": "dft", "energy_above_hull_meV_per_atom": 99, "magnetic_order": "antiferromagnetic"}, "notes_on_the_results": {"notes": ["The Born charges, as means over directions and each element's atoms, are 5.51 for Cr and −2.07 for O. A line's dipole needn't follow from the mean Born charges, since their principal values run from 3.45 to 10.39 for Cr and from −6.56 to −0.23 for O.", "The remaining notes are on the crystal's structure and ground state.", "The crystal's relaxation moved far from the starting structure.", "Another structure of this formula, one from Alexandria in space group Pnnm, lies 7 meV per atom below the crystal.", "In its magnetic order, a distortion shifts atoms by up to 0.01 Å, which is averaged out in the structure that is given.", "In our tests on oxides of tetravalent or pentavalent Cr, so narrow a gap in r²SCAN with a U was typically a quarter of HSE06's. So it may be several times too narrow, though the only one that we could set against measurement was too wide."]}, "run_times": {"this_property": ["r²SCAN+U+rVV10 finite-difference Γ-point phonons with their ground state (22 atoms, 80 k-points, spin-polarised): 97 min on 16 vCPUs (AMD EPYC).", "r²SCAN+U+rVV10 single point with Berry-phase polarisation, 31 runs (22 atoms, 224 k-points, spin-polarised): 3.2 to 9.3 min each on 16 vCPUs, summing to 2.7 h.", "r²SCAN+U+rVV10 single point with Berry-phase polarisation, 3 runs (22 atoms, 224 k-points, spin-polarised): 36 s each on one H100 GPU, summing to 1.8 min.", "HSE06 single point (22 atoms, 32 k-points, spin-polarised): 7.2 min on 16 vCPUs (AMD EPYC).", "HSE06 DFPT permittivity and Born charges with their ground state (22 atoms, 32 k-points, spin-polarised): 44 min on 32 vCPUs (AMD EPYC).", "Together these used 94 vCPU-hours and 1.8 min of an H100."]}}